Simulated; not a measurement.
{"formula": "CoNi3Zn", "space_group": "P2_1/m", "property": "plasma frequency and Fermi velocity", "method": {"name": "r²SCAN", "program": "The DFT code and BoltzTraP2 26.3.1", "known_error": "In our tests on 28 metals, its plasma frequencies missed the measured ones by 13% in the median and were mostly too high, most of all in the magnets Fe and FeSn, at 1.7 and 2.6 times the measured."}, "notes": ["BoltzTraP2 interpolated the bands from 3634 irreducible k-points. The sums over the Fermi surface are at 300 K, without spin–orbit coupling. The plasma frequency is Drude's, unscreened. All electrons are taken to have one mean free path λ, which isn't calculated. Correlations that make electrons heavier are left out.", "These are the figures of the magnetic order that is given, and can change much with that order.", "The remaining notes are on the crystal's structure and ground state.", "r²SCAN puts the magnetic metals Cr, Fe and Co too low in energy beside many of their compounds, so one that has been made can seem unstable, most of all where that element is among its competing phases.", "r²SCAN can give a metal moments that are too large, or that the real one lacks, and can choose the wrong order."], "structure": {"cell": {"a": 4.359, "b": 4.071, "c": 6.531, "beta": 108.35}, "sites": [["Co", "2e", 0.1325, 0.25, 0.089], ["Ni", "2e", 0.3366, 0.25, 0.4928], ["Ni", "2e", 0.5358, 0.25, 0.8975], ["Ni", "2e", 0.9286, 0.25, 0.7004], ["Zn", "2e", 0.7402, 0.25, 0.3005]], "relaxed_in": "r²SCAN", "starting_structure": "a calculated one from the Alexandria database"}, "values": {"plasma_frequency_eV": 5.2, "rms_fermi_velocity_1e5_m_per_s": 3.55, "resistivity_times_mean_free_path_1e-16_ohm_m2": 9.47, "lowest_plasma_frequency_eV": 5.12, "highest_plasma_frequency_eV": 5.35, "resistivity_times_mean_free_path_along_best_axis_1e-16_ohm_m2": 8.03, "resistivity_times_mean_free_path_along_worst_axis_1e-16_ohm_m2": 11.1, "spin_polarisation_of_current_percent": 75}, "ground_state": {"method": "r²SCAN", "program": "dft", "energy_above_hull_meV_per_atom": 74, "magnetic_order": "ferromagnetic"}, "notes_on_the_results": {"notes": ["The plasma frequency is 5.35 eV along b, 5.13 at 9° from the normal to the bc plane and 5.12 at 9° from c, with a root mean square of 5.20.", "The resistivity times λ is 8.03 × 10⁻¹⁶ Ω m² along b, 9.81 at 4° from a and 11.1 at 4° from the normal to the ab plane, with a harmonic mean of 9.47.", "The mean plasma frequency is 4.86 eV for the majority spin and 1.84 eV for the minority spin, which add in squares. In these sums the two spins have 0.18 and 0.73 states per eV and atom, with root-mean-square velocities of 7.51 and 1.40 × 10⁵ m/s. With one relaxation time, the current's spin polarisation is 75%, in favour of the majority spin."]}, "run_times": {"this_property": ["r²SCAN single point with band energies, 19 runs (10 atoms, 768 k-points, spin-polarised): from 29 s (bands at 404 k-points) to 91 s (bands at 320 k-points) on 16 vCPUs, summing to 13 min.", "BoltzTraP2, band interpolation and Boltzmann transport, 3 runs (10 atoms, 19 bands): from 36 s (193 irreducible k-points) to 40 s (1,388 irreducible k-points) on 4 vCPUs (Intel Xeon), summing to 1.9 min.", "BoltzTraP2, band interpolation and Boltzmann transport (10 atoms, 19 bands, 3,634 irreducible k-points): 86 s on 32 vCPUs (AMD EPYC).", "Together these used 4.4 vCPU-hours."]}}